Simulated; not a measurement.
{"formula": "MgCuAgAu", "space_group": "F-43m", "property": "Mössbauer parameters", "of": {"nucleus": "197Au"}, "method": {"name": "r²SCAN", "program": "dft", "known_error": "In our tests on ten salts, and no alloy, its splittings missed the measured ones by 0.4 mm/s on average, and by as much where they were small."}, "notes": ["The parameters are for atoms at rest. They are calculated with harder PAW data than usual. Velocities are for the γ ray of 77.3 keV.", "The line was fitted to shifts from −1.47 to +2.45 mm/s, so one outside that range may be further off.", "The values leave out spin–orbit coupling."], "values": {"sites": {"Au": {"isomer_shift_mm_per_s": null, "quadrupole_splitting_mm_per_s": 0}}}, "structure": {"cell": {"a": 6.323}, "sites": [["Mg", "4a", 0, 0, 0], ["Cu", "4b", 0.5, 0.5, 0.5], ["Ag", "4c", 0.25, 0.25, 0.25], ["Au", "4d", 0.75, 0.75, 0.75]], "relaxed_in": "r²SCAN", "starting_structure": "a calculated one from the Alexandria database"}, "ground_state": {"method": "r²SCAN", "program": "dft", "energy_above_hull_meV_per_atom": 91, "magnetic_order": "none"}, "notes_on_the_results": {"notes": ["At Au the isomer shift comes out as +3.63 mm/s.", "By Löwdin's projections, Au's d orbitals hold 9.80 electrons. These counts move charge from anions to cations, so they compare only between sites with like neighbours, and to about 0.03 electron.", "The isomer shift is against a source in Pt, from the density at the nucleus by a straight line that is fitted to the measured shifts of 12 sites. It misses those by nearly a fifth of their range, so the shift isn't given as a value."]}, "run_times": {"this_property": ["r²SCAN single point with electric field gradients, 2 runs (4 atoms, 800 eV cutoff): 24 s (18×18×18 k-mesh) and 57 s (25×25×25 k-mesh) on 4 vCPUs (AMD EPYC).", "r²SCAN single point (4 atoms, 15×15×15 k-mesh): 13 s on 4 vCPUs (AMD EPYC).", "Together these used 6.3 vCPU-minutes."]}}